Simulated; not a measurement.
{"material": "Sr₀.₅Pb₀.₅HfO₃/KTaO₃ on KNbO₃(001)", "family": "junctions of perovskite oxides", "design": {"substrate": "KNbO3", "face": "001", "first": "Sr0.5Pb0.5HfO3", "second": "KTaO3"}, "junction": "Sr₀.₅Pb₀.₅HfO₃/KTaO₃ on KNbO₃(001)", "structure": "perovskite", "substrate": "KNbO₃", "face": "(001)", "method": {"program": "dft", "version": "0.2.0 for most permittivities and relaxations of superlattices", "settings": "PAW at 520 eV. Each layer is relaxed in r²SCAN as a strained bulk crystal. Its band edges are those of a dielectric-dependent hybrid, which is PBE0 with its share of exact exchange set once to the inverse of the layer's electronic permittivity in r²SCAN. r²SCAN adds the shifts from a finer k-mesh and from spin–orbit coupling. The potentials at the atoms of an r²SCAN superlattice line up the two layers, whose middles are held while the interfaces relax, and the barriers are the mean of its two interfaces'."}, "check_against_measurements": {"summary": "The barrier for holes was compared with five measured junctions (Schafranek et al., 2011; Treske et al., 2015; Baniecki et al., 2017; Kim et al., 2019; Hoffmann et al., 2026), which are too few for a verdict. Two of the five are photoemission values that their authors think 0.3 and 0.4 eV too small, and two more junctions were left out since laboratories disagree. Its mean error was 0.58 eV in a value, more than the measured values' mean size of 0.34 eV, and 0.43 eV in a change between two junctions, which beats predicting no change (0.73 eV) only through one of the five. Two barriers calculated as 1.1 eV were measured as 0.16 and 0.30 eV, and one calculated as −0.54 eV as 0.15 eV. HSE06, which hadn't been chosen beforehand, did better on the same five, with 0.37 eV in a value and 0.16 eV in a change. The barrier for electrons did worse than predicting no change, with a mean error of 1.2 eV on six junctions, whose values were derived from valence offsets and gaps, or from tunnelling fits that their authors call underestimates (Kim et al., 2017 and 2019; Cho et al., 2021). Alloys and the gaps are unchecked.", "properties": {"barrier for holes": {"bar": "missed, with too few cases, an error in a change of 0.43 eV, against a bar of 0.35 and 0.73 for predicting no change, and an error in a value of 0.58 eV, against a bar of 0.17", "least_change_taken_as_resolved": "0.75 eV"}}, "failed": {"barrier for electrons": "an error in a change of 0.83 eV, against a bar of 0.13 and 0.27 for predicting no change"}}, "warnings": "An alloy is one small ordered cell, the interfaces are undoped, and the atoms don't vibrate. Whether a layer could be grown, or would relax its strain, separate or take another structure, is untested. Each bulk layer keeps a centre of inversion, so a ferroelectric is calculated unpolarised. The superlattice's free planes can polarise. In five junctions with a titanate, barring their moves in the plane changed the r²SCAN line-up by up to 0.05 eV. Relaxed in the DFT code's r²SCAN, eleven alloys' lattice constants lay from 0.1% below to 0.8% above the interpolated ones, so an alloy's strains can be out by that much. Two B cations in equal amounts are in rock-salt order, whose gap may be far from a random alloy's. The layers share an AO plane at one interface and a BO₂ plane at the other, and the barriers are the mean of the two. Those planes leave no charge even where the cations' valences differ, so any electron gas is left out.", "definitions": "The barrier for electrons is the second layer's conduction edge less the first's, and that for holes is the first's valence edge less the second's. Of the four methods, the last is the result, and the only one that the check against measurements speaks of. The substrate only sets the lattice in the plane. Strain is positive under tension, against a lattice that in an alloy is interpolated linearly between calculated ones.", "barriers_from_the_first_layer_into_the_second_eV": {"r²SCAN": {"electrons": -1.794, "holes": 0.724}, "HSE06": {"electrons": -1.696, "holes": 0.984}, "dielectric-dependent hybrid": {"electrons": -1.683, "holes": 0.949}, "that hybrid with spin–orbit coupling": {"electrons": -1.091, "holes": 0.956}}, "calculated_alignment": "staggered (type II)", "layers": [{"material": "Sr₀.₅Pb₀.₅HfO₃", "is_an_ordered_model_of_an_alloy": true, "strains_along_the_cell_vectors_in_the_plane_percent": [-2.5, -2.5], "principal_strains_in_the_plane_percent": [-2.5, -2.5], "strain_along_the_growth_percent": 2.5, "mean_bonds_A": {"Hf–O": 2.07}, "mean_B_O_B_angles_degrees": {"in the plane": 153.9, "across the plane": 171.6}, "electronic_permittivity_r2scan": 4.93, "share_of_exact_exchange": 0.203, "orbitals_of_the_edges_r2scan": {"valence": {"O 2p": 0.757, "Pb 6s": 0.236}, "conduction": {"O 2s": 0.116, "O 2p": 0.099, "Hf 5s": 0.006, "Hf 6s": 0.011, "Hf 5d": 0.051, "Sr 5s": 0.056, "Pb 6p": 0.655}}, "gap_eV": {"r²SCAN": 3.685, "HSE06": 4.279, "dielectric-dependent hybrid": 4.635, "that hybrid with spin–orbit coupling": 3.891}, "structure_before_relaxing_A": {"symbols": ["O", "O", "O", "O", "O", "O", "O", "O", "O", "O", "O", "O", "Hf", "Hf", "Hf", "Hf", "Sr", "Pb", "Sr", "Pb"], "cell": [[5.652, 0.0, 0.0], [0.0, 5.652, 0.0], [0.0, 0.0, 8.32355]], "positions": [[1.2717, 1.5543, -0.208094], [4.0977, 1.2717, 0.208094], [1.5543, 4.3803, -0.208094], [4.3803, 4.0977, 0.208094], [0.282593, 0.0, 2.080888], [2.543407, 2.826, 2.080888], [1.5543, 1.2717, 4.369869], [4.3803, 1.5543, 3.953681], [1.2717, 4.0977, 4.369869], [4.0977, 4.3803, 3.953681], [-0.282593, 0.0, 6.242663], [3.108593, 2.826, 6.242663], [0.0, 0.0, 0.0], [2.826, 2.826, 0.0], [0.0, 0.0, 4.161775], [2.826, 2.826, 4.161775], [2.826, 0.0, 2.080888], [0.0, 2.826, 2.080888], [2.826, 0.0, 6.242663], [0.0, 2.826, 6.242663]]}, "structure_after_relaxing_A": {"symbols": ["O", "O", "O", "O", "O", "O", "O", "O", "O", "O", "O", "O", "Hf", "Hf", "Hf", "Hf", "Sr", "Pb", "Sr", "Pb"], "cell": [[5.652, 0.0, 0.0], [0.0, 5.652, 0.0], [0.0, -0.035548, 8.403251]], "positions": [[1.105052, 1.686283, 8.307085], [3.903161, 1.078408, 0.081923], [1.748839, 4.538045, 8.321328], [4.546948, 3.930169, 0.096166], [0.139681, -0.008887, 2.100813], [2.655967, 2.817113, 2.100813], [1.748839, 1.060634, 4.283548], [4.546948, 1.704057, 4.10546], [1.105052, 3.912396, 4.297791], [3.903161, 4.555819, 4.119703], [5.512319, -0.026661, 6.302438], [2.996033, 2.799339, 6.302438], [-0.0, -0.0, 0.0], [2.826, 2.826, -0.0], [-0.0, -0.017774, 4.201625], [2.826, 2.808226, 4.201625], [2.811095, -0.008887, 2.100813], [0.067427, 2.817113, 2.100813], [2.840905, -0.026661, 6.302438], [-0.067427, 2.799339, 6.302438]]}}, {"material": "KTaO₃", "is_an_ordered_model_of_an_alloy": false, "strains_along_the_cell_vectors_in_the_plane_percent": [0.16, 0.16], "principal_strains_in_the_plane_percent": [0.16, 0.16], "strain_along_the_growth_percent": -0.05, "mean_bonds_A": {"Ta–O": 1.997}, "mean_B_O_B_angles_degrees": {"in the plane": 180.0, "across the plane": 180.0}, "electronic_permittivity_r2scan": 4.91, "share_of_exact_exchange": 0.203, "orbitals_of_the_edges_r2scan": {"valence": {"O 2p": 1.0}, "conduction": {"Ta 5d": 1.0}}, "gap_eV": {"r²SCAN": 2.615, "HSE06": 3.567, "dielectric-dependent hybrid": 3.901, "that hybrid with spin–orbit coupling": 3.755}, "structure_before_relaxing_A": {"symbols": ["O", "O", "O", "O", "O", "O", "O", "O", "O", "O", "O", "O", "Ta", "Ta", "Ta", "Ta", "K", "K", "K", "K"], "cell": [[5.652, 0.0, 0.0], [0.0, 5.652, 0.0], [0.0, 0.0, 7.972373]], "positions": [[1.2717, 1.5543, -0.19932], [4.0977, 1.2717, 0.19932], [1.5543, 4.3803, -0.19932], [4.3803, 4.0977, 0.19932], [0.282586, 0.0, 1.993093], [2.543414, 2.826, 1.993093], [1.2717, 1.5543, 4.185506], [4.0977, 1.2717, 3.786867], [1.5543, 4.3803, 4.185506], [4.3803, 4.0977, 3.786867], [-0.282586, 0.0, 5.97928], [3.108586, 2.826, 5.97928], [0.0, 0.0, 0.0], [2.826, 2.826, 0.0], [0.0, 0.0, 3.986187], [2.826, 2.826, 3.986187], [2.826, 0.0, 1.993093], [0.0, 2.826, 1.993093], [2.826, 0.0, 5.97928], [0.0, 2.826, 5.97928]]}, "structure_after_relaxing_A": {"symbols": ["O", "O", "O", "O", "O", "O", "O", "O", "O", "O", "O", "O", "Ta", "Ta", "Ta", "Ta", "K", "K", "K", "K"], "cell": [[5.652, 0.0, 0.0], [0.0, 5.652, 0.0], [0.0, 0.0, 7.975769]], "positions": [[1.413001, 1.413006, 7.975738], [4.239001, 1.412994, 3.1e-05], [1.412999, 4.239006, 7.975738], [4.238999, 4.238994, 3.1e-05], [3.1e-05, -2.7e-05, 1.993942], [2.825969, 2.825973, 1.993942], [1.413001, 1.413006, 3.987915], [4.239001, 1.412994, 3.987854], [1.412999, 4.239006, 3.987915], [4.238999, 4.238994, 3.987854], [5.651969, 2.7e-05, 5.981826], [2.826031, 2.826027, 5.981826], [0.0, -0.0, 0.0], [2.826, 2.826, 0.0], [0.0, -0.0, 3.987884], [2.826, 2.826, 3.987884], [2.826033, -1.8e-05, 1.993942], [-3.3e-05, 2.825982, 1.993942], [2.825967, 1.8e-05, 5.981826], [3.3e-05, 2.826018, 5.981826]]}}], "superlattice": {"thicknesses_A": {"KTaO₃": 21.9, "Sr₀.₅Pb₀.₅HfO₃": 27.3}, "atoms_held": [1, 3, 6, 8, 11, 14, 17, 20, 23, 26, 29, 31, 34, 36, 39, 42, 45, 48, 51, 53, 56, 59, 63, 66, 70, 73, 76, 79, 82, 85, 89, 92, 95, 98, 102, 105, 108, 111, 115, 118], "structure_before_relaxing_A": {"symbols": ["O", "O", "O", "O", "O", "O", "O", "O", "O", "O", "O", "O", "O", "O", "O", "O", "O", "O", "O", "O", "O", "O", "O", "O", "O", "O", "O", "O", "O", "O", "O", "O", "O", "Ta", "Ta", "Ta", "Ta", "Ta", "Ta", "Ta", "Ta", "Ta", "Ta", "Ta", "K", "K", "K", "K", "K", "K", "K", "K", "K", "K", "K", "O", "O", "O", "O", "O", "O", "O", "O", "O", "O", "O", "O", "O", "O", "O", "O", "O", "O", "O", "O", "O", "O", "O", "O", "O", "O", "O", "O", "O", "O", "O", "O", "O", "O", "O", "O", "O", "O", "O", "Hf", "Hf", "Hf", "Hf", "Hf", "Hf", "Hf", "Hf", "Hf", "Hf", "Hf", "Hf", "Hf", "Sr", "Sr", "Sr", "Pb", "Pb", "Pb", "Sr", "Sr", "Sr", "Sr", "Pb", "Pb", "Pb"], "cell": [[5.652, 0.0, 0.0], [0.0, 5.652, 0.0], [0.0, -0.115531, 49.24393]], "positions": [[1.413001, 1.297475, 49.2439], [1.413001, 1.413006, 7.975738], [1.413001, 1.413006, 15.951507], [4.239001, 1.412994, 7.9758], [4.239001, 1.412994, 15.951569], [1.412999, 4.123475, 49.2439], [1.412999, 4.239006, 7.975738], [1.412999, 4.239006, 15.951507], [4.238999, 4.238994, 7.9758], [4.238999, 4.238994, 15.951569], [3.1e-05, -2.7e-05, 1.993942], [3.1e-05, -2.7e-05, 9.969711], [3.1e-05, -2.7e-05, 17.94548], [2.825969, 2.825973, 1.993942], [2.825969, 2.825973, 9.969711], [2.825969, 2.825973, 17.94548], [1.413001, 1.413006, 3.987915], [1.413001, 1.413006, 11.963684], [1.413001, 1.413006, 19.939453], [4.239001, 1.412994, 3.987854], [4.239001, 1.412994, 11.963623], [4.239001, 1.412994, 19.939392], [1.412999, 4.239006, 3.987915], [1.412999, 4.239006, 11.963684], [1.412999, 4.239006, 19.939453], [4.238999, 4.238994, 3.987854], [4.238999, 4.238994, 11.963623], [4.238999, 4.238994, 19.939392], [5.651969, 2.7e-05, 5.981826], [5.651969, 2.7e-05, 13.957595], [2.826031, 2.826027, 5.981826], [2.826031, 2.826027, 13.957595], [2.826031, 2.826027, 21.933364], [-0.0, -0.0, 0.0], [-0.0, -0.0, 7.975769], [-0.0, -0.0, 15.951538], [2.826, 2.826, 7.975769], [2.826, 2.826, 15.951538], [-0.0, -0.0, 3.987884], [-0.0, -0.0, 11.963653], [-0.0, -0.0, 19.939422], [2.826, 2.826, 3.987884], [2.826, 2.826, 11.963653], [2.826, 2.826, 19.939422], [2.826033, -1.8e-05, 1.993942], [2.826033, -1.8e-05, 9.969711], [2.826033, -1.8e-05, 17.94548], [5.651967, 2.825982, 1.993942], [5.651967, 2.825982, 9.969711], [5.651967, 2.825982, 17.94548], [2.825967, 1.8e-05, 5.981826], [2.825967, 1.8e-05, 13.957595], [3.3e-05, 2.826018, 5.981826], [3.3e-05, 2.826018, 13.957595], [3.3e-05, 2.826018, 21.933364], [1.105052, 1.712944, 23.938012], [1.105052, 1.677396, 32.341263], [1.105052, 1.641848, 40.744514], [3.903161, 1.069521, 24.116101], [3.903161, 1.033973, 32.519352], [3.903161, 0.998425, 40.922603], [3.903161, 1.078408, 0.081923], [1.748839, 4.564706, 23.952255], [1.748839, 4.529158, 32.355506], [1.748839, 4.49361, 40.758757], [4.546948, 3.921282, 24.130344], [4.546948, 3.885734, 32.533595], [4.546948, 3.850186, 40.936846], [4.546948, 3.930169, 0.096166], [0.139681, -0.017774, 26.134991], [0.139681, -0.053322, 34.538242], [0.139681, -0.08887, 42.941493], [2.655967, 2.808226, 26.134991], [2.655967, 2.772678, 34.538242], [2.655967, 2.73713, 42.941493], [1.748839, 1.051747, 28.317726], [1.748839, 1.016199, 36.720977], [1.748839, 0.980651, 45.124228], [4.546948, 1.69517, 28.139638], [4.546948, 1.659622, 36.542889], [4.546948, 1.624074, 44.94614], [1.105052, 3.903509, 28.331969], [1.105052, 3.867961, 36.73522], [1.105052, 3.832413, 45.138471], [3.903161, 4.546932, 28.153881], [3.903161, 4.511384, 36.557132], [3.903161, 4.475836, 44.960383], [5.512319, -0.0, 21.933365], [5.512319, -0.035548, 30.336616], [5.512319, -0.071096, 38.739867], [5.512319, -0.106644, 47.143118], [2.996033, 2.790452, 30.336616], [2.996033, 2.754904, 38.739867], [2.996033, 2.719356, 47.143118], [-0.0, -0.008887, 24.034178], [-0.0, -0.044435, 32.437429], [-0.0, -0.079983, 40.84068], [2.826, 2.817113, 24.034178], [2.826, 2.781565, 32.437429], [2.826, 2.746017, 40.84068], [2.826, 2.826, 0.0], [-0.0, -0.026661, 28.235803], [-0.0, -0.062209, 36.639054], [-0.0, -0.097757, 45.042305], [2.826, 2.799339, 28.235803], [2.826, 2.763791, 36.639054], [2.826, 2.728243, 45.042305], [2.811095, -0.017774, 26.134991], [2.811095, -0.053322, 34.538242], [2.811095, -0.08887, 42.941493], [0.067427, 2.808226, 26.134991], [0.067427, 2.772678, 34.538242], [0.067427, 2.73713, 42.941493], [2.840905, -0.0, 21.933365], [2.840905, -0.035548, 30.336616], [2.840905, -0.071096, 38.739867], [2.840905, -0.106644, 47.143118], [5.584573, 2.790452, 30.336616], [5.584573, 2.754904, 38.739867], [5.584573, 2.719356, 47.143118]]}, "structure_after_relaxing_A": {"symbols": ["O", "O", "O", "O", "O", "O", "O", "O", "O", "O", "O", "O", "O", "O", "O", "O", "O", "O", "O", "O", "O", "O", "O", "O", "O", "O", "O", "O", "O", "O", "O", "O", "O", "Ta", "Ta", "Ta", "Ta", "Ta", "Ta", "Ta", "Ta", "Ta", "Ta", "Ta", "K", "K", "K", "K", "K", "K", "K", "K", "K", "K", "K", "O", "O", "O", "O", "O", "O", "O", "O", "O", "O", "O", "O", "O", "O", "O", "O", "O", "O", "O", "O", "O", "O", "O", "O", "O", "O", "O", "O", "O", "O", "O", "O", "O", "O", "O", "O", "O", "O", "O", "Hf", "Hf", "Hf", "Hf", "Hf", "Hf", "Hf", "Hf", "Hf", "Hf", "Hf", "Hf", "Hf", "Sr", "Sr", "Sr", "Pb", "Pb", "Pb", "Sr", "Sr", "Sr", "Sr", "Pb", "Pb", "Pb"], "cell": [[5.652, 0.0, 0.0], [0.0, 5.652, 0.0], [0.0, -0.115531, 49.24393]], "positions": [[1.297719, 1.351605, 49.037803], [1.413001, 1.413006, 7.975738], [1.412361, 1.412642, 15.95166], [4.239001, 1.412994, 7.9758], [4.239554, 1.412455, 15.955188], [1.507101, 4.281963, 49.085559], [1.412999, 4.239006, 7.975738], [1.413355, 4.238122, 15.948474], [4.238999, 4.238994, 7.9758], [4.239735, 4.237151, 15.953462], [0.026279, 0.024631, 1.961097], [3.1e-05, -2.7e-05, 9.969711], [0.006831, -0.007751, 17.945166], [2.807417, 2.816663, 2.033252], [2.825969, 2.825973, 9.969711], [2.817711, 2.826837, 17.945252], [1.413662, 1.40905, 4.002591], [1.413001, 1.413006, 11.963684], [1.447147, 1.374946, 19.974564], [4.248254, 1.413234, 3.987652], [4.239001, 1.412994, 11.963623], [4.23678, 1.40686, 19.935977], [1.409142, 4.244141, 3.9906], [1.412999, 4.239006, 11.963684], [1.420268, 4.242373, 19.978757], [4.245204, 4.24735, 3.977062], [4.238999, 4.238994, 11.963623], [4.204188, 4.269837, 19.961911], [5.65032, -0.001165, 5.979613], [5.651969, 2.7e-05, 13.957595], [2.830095, 2.829894, 5.992477], [2.826031, 2.826027, 13.957595], [2.852986, 2.791487, 21.898857], [-0.002799, 0.003355, -0.012869], [0.0, 0.0, 7.975769], [0.002449, -0.000862, 15.949666], [2.826, 2.826, 7.975769], [2.827351, 2.825787, 15.94902], [0.005419, 0.003848, 3.998024], [0.0, 0.0, 11.963653], [0.010082, 0.006429, 19.953293], [2.827806, 2.827322, 3.976889], [2.826, 2.826, 11.963653], [2.839864, 2.831039, 19.952056], [2.833308, -0.00246, 1.99693], [2.826033, -1.8e-05, 9.969711], [2.829351, -0.000224, 17.924667], [5.653197, 2.827382, 1.991631], [5.651967, 2.825982, 9.969711], [5.655871, 2.826066, 17.940099], [2.828384, 0.001012, 5.983518], [2.825967, 1.8e-05, 13.957595], [0.000832, 2.828119, 5.983339], [3.3e-05, 2.826018, 13.957595], [0.011129, 2.833855, 21.984311], [1.150921, 1.67082, 24.082861], [1.105052, 1.677396, 32.341263], [1.102197, 1.640726, 40.735989], [3.928109, 1.089663, 24.04517], [3.903161, 1.033973, 32.519352], [3.897959, 0.992419, 40.905192], [4.154794, 1.26157, -0.134447], [1.740606, 4.553828, 23.923762], [1.748839, 4.529158, 32.355506], [1.743823, 4.48926, 40.776809], [4.504053, 3.969543, 24.133453], [4.546948, 3.885734, 32.533595], [4.541687, 3.852582, 40.950874], [4.382322, 4.169523, -0.063426], [0.10896, -0.088867, 26.137618], [0.139681, -0.053322, 34.538242], [0.124911, -0.026175, 42.94507], [2.704075, 2.852164, 26.136785], [2.655967, 2.772678, 34.538242], [2.671319, 2.696899, 42.93718], [1.747594, 1.057211, 28.283292], [1.748839, 1.016199, 36.720977], [1.761285, 0.966122, 45.133779], [4.54656, 1.698517, 28.132112], [4.546948, 1.659622, 36.542889], [4.562989, 1.634996, 45.018118], [1.105914, 3.908733, 28.347258], [1.105052, 3.867961, 36.73522], [1.082304, 3.809746, 45.087357], [3.895728, 4.559677, 28.182366], [3.903161, 4.511384, 36.557132], [3.902531, 4.480245, 44.943767], [5.609907, 0.004419, 21.899002], [5.523986, -0.010811, 30.337777], [5.512319, -0.071096, 38.739867], [5.566958, -0.17575, 47.148739], [2.98975, 2.77241, 30.33757], [2.996033, 2.754904, 38.739867], [2.948461, 2.796339, 47.111223], [0.012286, -0.006508, 24.059097], [0.0, -0.044435, 32.437429], [-0.003472, -0.081746, 40.837859], [2.828872, 2.823846, 24.055943], [2.826, 2.781565, 32.437429], [2.825831, 2.740982, 40.83752], [2.824231, 2.831035, -0.03089], [-0.00191, -0.022694, 28.239345], [0.0, -0.062209, 36.639054], [0.003544, -0.099365, 45.043914], [2.827183, 2.807937, 28.23565], [2.826, 2.763791, 36.639054], [2.824221, 2.726188, 45.039609], [2.820254, -0.007346, 26.117099], [2.811095, -0.053322, 34.538242], [2.808825, -0.092298, 42.932677], [0.053073, 2.850989, 26.109703], [0.067427, 2.772678, 34.538242], [0.063213, 2.701303, 42.938202], [2.846894, 0.017484, 21.981801], [2.833608, -0.026485, 30.330439], [2.840905, -0.071096, 38.739867], [2.834274, -0.125054, 47.17403], [5.585046, 2.779845, 30.328335], [5.584573, 2.754904, 38.739867], [5.594, 2.753025, 47.104416]]}}, "run_times": ["r²SCAN relaxation of a strained layer in the DFT code, 4 runs (20 atoms): 18 to 66 s each on 16 vCPUs (AMD EPYC, Intel Xeon).", "r²SCAN bands and permittivity of a strained layer in the DFT code, 2 runs (20 atoms): 48 to 141 s each on 16 vCPUs (AMD EPYC, Intel Xeon).", "r²SCAN, HSE06, dielectric-dependent hybrid and spin–orbit levels of a strained layer in the DFT code, 2 runs (20 atoms): 62 to 261 s each on 16 vCPUs (AMD EPYC).", "r²SCAN relaxation of the superlattice (120 atoms): 424 s on 16 vCPUs (AMD EPYC)."]}